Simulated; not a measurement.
{"what": "Modifying a surface, as before an etch: N replaced by 3 Cl, on bare β-Si₃N₄(10-10)", "coverage": "2 exchanges in the cell, which is 1.5 per nm², or 1/3 for each (1×1) cell of the unreconstructed face", "series": "The coverage changes, through 1, 2, 3, 4 and 6 in the cell.", "method": "Plane-wave PAW DFT in our DFT code, with a smooth cutoff centred on 570 eV, a Γ-centred 2×2 mesh, a dipole correction, and Gaussian smearing of 0.02 eV, extrapolated to zero. Slabs and gases were relaxed in r²SCAN+rVV10. RPBE, rev-vdW-DF2 and HSE06 are single points on the r²SCAN+rVV10 structures and lattice, and of those only rev-vdW-DF2 has dispersion. The cell keeps the untreated lattice, so a modified layer can be strained. Energies have no zero-point, thermal or spin–orbit terms, and none is a barrier. Each slab's energy had a search for lower electronic states, spin-polarised ones included (a lighter one in HSE06). Each gas is the lowest of a few shapes, in each functional's own lowest spin, which needn't be the measured ground state.", "starting_surface": "H₁₂N₄₈Si₃₆, over 132.4 Å². The slab was cut from the bulk crystal, with six planes of Si. Its lowest layers are held at the bulk's places, and their cut bonds are capped with H. Its top was annealed with the learned potential PET-MAD-S 1.6, and r²SCAN+rVV10 then chose among several forms. This is the cleaved face, on which half of the threefold Si atoms have sunk towards a fourth N. It has states in the gap.", "search": "Basin hopping with short anneals, on the learned potentials PET-MAD-XS and PET-MAD-S (1.6), which have no spin, tried 7,098 structures, with the added atoms on the surface, in its bonds and beneath it. From the lowest, 200 more were tried on another learned potential. The lowest structures at a lower coverage (repeated at other sites), at a neighbouring coverage (after a further search) and with other added elements were also tried here, first on a learned potential. The surface's own atoms could move, but none was added or lost beyond the exchange, which fixes only the net composition. A structure didn't count if a molecule had come off, if two like added atoms had bonded, if one lay among the held atoms, or if it stood over 6 Å above the starting top. DFT calculated 19 of them and relaxed 9, with PET-MAD-S choosing the optimiser's steps. The lowest in this cell needn't be the real surface's form, nor one that it can reach.", "known_errors": "This surface's values haven't been checked against measurements. On elemental metals, r²SCAN+rVV10 overbound 14 measured adatoms by a mean 12% of their bonds (0.41 eV), and RPBE erred by 5%. Against nine measured enthalpies of reactions among main-group gases, the bare electronic energies were off by a mean 2% (0.16 eV) in r²SCAN+rVV10, 8% in RPBE, 5% in rev-vdW-DF2 and 2% in HSE06. Against four of tungsten's fluorides, which also lack spin–orbit coupling, r²SCAN+rVV10 overbound by a mean 7% (0.9 eV). Removal energies haven't been checked against measurements, and aren't etch rates. They can jump by several eV between coverages, with how well the hole heals. Of about 1,600 whose remaining atoms another calculation also reached, a fifth were over 10% lower with the rest in its lowest known form. RPBE's removal energies can be far below the others'. In one test each on Si, TiN and HfO₂, relaxing the slabs in RPBE at its own volume raised them by 1, 5 and 19% (up to 0.65 eV), which closed under a fifth of that difference. A second search, twice as hard and from another seed, ended over 0.05 eV a cell above or below the first in 3 of 78 plain overlayers, and in 33 of 76 rebuilt layers. Those 33 differed by a median 3% of the mean reaction energy (0.04 eV), and four by over 10%. On the same structures and one k-point, VASP differed from our DFT code by a mean 0.7% in both 173 reaction energies (0.01 eV) and 100 removal energies (0.03 eV). Lower structures can still have been missed. A rebuilt layer's shift of levels depends on the structure that its search ended in, which all the methods share. In 76 such layers a second search moved it by a mean 22% (0.24 eV) in r²SCAN+rVV10, and by up to 2 eV, with a change of sign. It moved 78 plain overlayers' shifts by a mean 4%, and seven of those by 0.05 to 0.5 eV.", "lowest_structure_in_r²SCAN+rVV10": "Back bonds broken in the cell, besides those of the atoms that were exchanged: 3. Added atoms that lie beneath a neighbour: 0.", "reaction_energies_eV (negative is downhill)": [{"reaction": "N(surface) + 3 HCl(g) → 3 Cl(surface) + NH₃(g)", "mean_from_the_starting_surface": {"r²SCAN+rVV10": -5.8, "RPBE": -4.65, "rev-vdW-DF2": -5.38, "HSE06": -5.41}, "methods_on_its_sign": "they agree", "mean_from_1_to_2_in_the_cell": {"r²SCAN+rVV10": -4.33, "RPBE": -2.24, "rev-vdW-DF2": -3.58, "HSE06": -3.65}}, {"reaction": "N(surface) + 3/2 Cl₂(g) → 3 Cl(surface) + 1/2 N₂(g)", "mean_from_the_starting_surface": {"r²SCAN+rVV10": -7.68, "RPBE": -6.57, "rev-vdW-DF2": -7.12, "HSE06": -7.24}, "methods_on_its_sign": "they agree"}], "taking_off_an_atom": {"about": "The energy to take one atom of the surface into the gas, alone or with ligands from within 5 Å. PET-MAD-S ranked up to 12 unlike atoms that have enough within that reach, mostly with only their own and the nearest others, and DFT relaxed what the easiest of those left behind. That had no further search, so each value is an upper bound on its reaction's energy in this cell. A lone atom was taken from a modified site. Bonds and moves are net changes, since a like atom can drop into the hole. Only these products were tried.", "from_this_surface": [{"leaves_as": "SiCl₄(g)", "its_unpaired_electrons_in_r²SCAN+rVV10": 0, "energy_eV": {"r²SCAN+rVV10": 9.51, "RPBE": 6.56, "rev-vdW-DF2": 8.74, "HSE06": 8.82}, "methods_on_the_sign": "they agree", "bonds_cut": {"Si–N": 3, "Si–Cl": 5}, "its_ligands": "It had 1 of its 4 ligands, and took 3 from other atoms.", "atoms_tried": 1, "largest_move_of_the_rest_Å": 0.38}]}, "the_modified_layer": {"about": "All in r²SCAN+rVV10, as means over each group. For the surface's own atoms, two numbers are the values before and after the modification. Bonds are judged by distance. A back bond joins two of the starting surface's atoms, other than H and terminal groups, and counts as broken once it's 25% longer or another atom has gone into it. ICOHP (more negative for a stronger covalent bond, and not a bond energy) and the bond order ICOBI come from our DFT code's own, still provisional projection, and compare only between bonds of the same elements. Bader's charges are left out where their basins are in doubt. Löwdin's depend on the projection, and show only trends.", "added_atoms": [{"atoms": "4 Cl, bonded to 1 Si", "height_over_those_Å": 2.01, "Bader_charge_e": -0.78, "Löwdin_charge_e": -0.21, "Cl–Si": {"length_Å": 2.032, "ICOHP_eV": -8.0, "ICOBI": 0.91}}, {"atoms": "2 Cl, bonded to 2 Si", "height_over_those_Å": 1.36, "Bader_charge_e": -0.8, "Löwdin_charge_e": 0.01, "Cl–Si": {"length_Å": 2.182, "ICOHP_eV": -5.25, "ICOBI": 0.59}}], "lowest_and_highest_added_atom_over_the_starting_top_Å": [0.42, 2.49], "mean_distance_to_the_nearest_like_added_atom_Å": {"Cl": 3.82}, "the_surface's_atoms": [{"atoms": "8 Si, bonded to 1 Cl of the added atoms", "rise_Å": 0.35, "Bader_charge_e": [3.15, 3.17], "change_of_Löwdin_charge_e": -0.06, "back_bonds_an_atom": {"before": 3.8, "kept": 3.0, "broken": 0.2, "lost_in_the_exchange": 0.5}, "kept_back_bonds": {"to": "N", "length_Å": [1.727, 1.709], "ICOHP_eV": [-8.17, -8.36], "ICOBI": [0.816, 0.831]}}], "broken_back_bonds_in_the_cell": 3}, "levels_eV": {"about": "The edges are the highest filled and lowest empty levels on the mesh, from the vacuum over the top face. The whole slab's are often states of its untreated back, so the upper half's take only levels with a third or more of their weight above about the starting slab's middle, and can jump by 1 eV or more as a level crosses that share. They are a thin slab's, which may be surface states, and aren't the bulk's ionisation energy or electron affinity.", "edges": {"r²SCAN+rVV10": {"before": {"whole_slab": [-5.14, -3.24], "upper_half": [-5.14, -3.24]}, "after": {"whole_slab": [-5.66, -2.58], "upper_half": [-5.66, -2.58]}}, "HSE06": {"before": {"whole_slab": [-5.7, -2.94], "upper_half": [-5.7, -2.94]}, "after": {"whole_slab": [-6.25, -2.3], "upper_half": [-6.25, -2.3]}}}, "rise_of_the_vacuum_level_over_the_held_atoms'_potential": {"r²SCAN+rVV10": -0.08, "RPBE": -0.03, "rev-vdW-DF2": -0.1, "HSE06": -0.07}}, "other_structures": {"others_that_r²SCAN+rVV10_relaxed_to_within_0.01_to_0.2_eV_a_cell": 0}, "structure": {"about": "Relaxed in r²SCAN+rVV10, in Cartesian Å, and without its 36 deepest atoms.", "cell": [[11.558, 0.0, 0.0], [-1.572, 11.451, 0.0], [0.0, 0.0, 26.0]], "added": ["Cl -1.21 11.14 10.87", "Cl 5.36 5.42 10.87", "Cl 7.93 3.16 10.87", "Cl 1.37 8.88 10.87", "Cl 4.12 1.39 8.80", "Cl 9.11 7.12 8.80"], "others": ["Si -0.93 11.15 8.86", "Si 5.63 5.43 8.86", "Si 7.90 3.44 8.86", "Si 1.34 9.17 8.86", "N 0.70 10.73 8.43", "N 7.27 5.01 8.43", "N 4.73 11.02 8.35", "N -0.26 5.30 8.35", "N 7.01 9.03 8.35", "N 2.02 3.31 8.35", "N 9.50 3.16 8.28", "N 0.15 1.24 8.28", "N 2.93 8.89 8.28", "N 5.14 6.96 8.28", "Si 10.10 1.63 8.15", "Si 3.53 7.35 8.15", "N 4.65 4.26 8.10", "N 9.65 9.98 8.10", "N 6.87 2.32 8.10", "N 0.30 8.05 8.10", "N 9.02 0.40 8.07", "N 2.45 6.12 8.07", "Si 7.93 10.19 7.69", "Si 2.94 4.46 7.69", "Si 7.30 0.65 7.69", "Si 0.74 6.38 7.69", "Si 5.31 2.78 7.62", "Si 10.30 8.50 7.62", "Si 10.50 4.29 7.36", "Si 3.94 10.02 7.36", "Si 1.14 2.38 7.36", "Si 6.13 8.11 7.36", "Si 3.10 0.22 7.25", "Si 8.10 5.95 7.25", "N -0.12 3.15 6.37", "N 4.87 8.87 6.37", "N 9.27 5.10 6.37", "N 2.70 10.83 6.37", "N 2.11 1.26 6.37", "N 7.10 6.99 6.37", "N 5.05 2.49 5.97", "N 10.04 8.21 5.97", "N 7.89 10.15 5.92", "N 2.90 4.43 5.92", "N 7.27 0.62 5.92", "N 0.70 6.34 5.92", "Si 6.14 1.52 5.00", "Si 6.75 11.06 5.00", "Si 3.95 3.42 5.00", "Si 8.94 9.15 5.00", "Si -0.43 7.24 5.00", "Si 1.76 5.33 5.00", "Si 2.61 10.73 4.63", "Si 4.80 8.82 4.63", "Si 2.00 1.19 4.63", "Si 6.99 6.91 4.63", "Si 9.18 5.00 4.63", "Si -0.19 3.10 4.63"]}, "beyond_DFT": {"method": "The RPA is exact exchange and the random-phase approximation's correlation on PBEsol's orbitals, in our DFT code, as single points without spin on the r²SCAN+rVV10 structures, and rSE adds renormalised single excitations. The slabs have one shifted k-point, or 2×2 where that needed a large correction, and 10 Å or more of vacuum, and the response a cutoff of 200 eV, with our DFT code's own corrections for the mesh and that cutoff. A 2×2 mesh moved three such energies by at most 2%, and six with large corrections by 1 to 22% (about 0.02 eV at most). 400 eV moved three on Si(100) by about 1%. These values haven't been checked against measurements.", "k_mesh": "1×1", "reaction": "N(surface) + 3 HCl(g) → 3 Cl(surface) + NH₃(g)", "mean_from_the_starting_surface_eV": {"RPA": -5.43, "RPA+rSE": -5.41}}, "run_times": ["r²SCAN+rVV10 relaxation of the starting surface in our DFT code, with other functionals' single points (96 atoms): 328 s on 16 vCPUs (AMD EPYC).", "r²SCAN+rVV10 relaxations of a gas in our DFT code, with other functionals' single points, 5 runs (2 to 5 atoms): 56 to 291 s each on 8 vCPUs (AMD EPYC).", "relaxations with the treatment undone, on the learned potential PET-MAD-S (1.6): 135 s on 16 vCPUs (Intel Xeon).", "HSE06 single points in our DFT code, from r²SCAN+rVV10's states, 2 runs (96 to 100 atoms): 635 to 1,053 s each on 32 vCPUs (Intel Xeon).", "basin hopping on the learned potentials PET-MAD-XS and PET-MAD-S (1.6), 3 runs (100 atoms): 1,088 to 1,538 s each on 16 vCPUs (AMD EPYC).", "random changes to structures, with no calculation: 9 s on 4 vCPUs (AMD EPYC).", "relaxations with a learned potential, and not DFT, 5 runs (100 atoms): 1 to 25 s each on one shared H100.", "r²SCAN+rVV10 relaxations of a coverage's candidates in our DFT code, with other functionals' single points (100 atoms): 1,103 s on 16 vCPUs (AMD EPYC).", "r²SCAN+rVV10 relaxations of the surfaces that products leave behind, in our DFT code, with other functionals' single points (95 atoms): 377 s on 16 vCPUs (Intel Xeon).", "the RPA on PBEsol's orbitals, in our DFT code, 3 runs (2 to 100 atoms): 12 to 46 s each on one H100.", "the RPA on PBEsol's orbitals, in our DFT code (4 atoms): 11 s on one H200."]}